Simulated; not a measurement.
{"formula": "Y3ScO6", "space_group": "Cmc2_1", "property": "shifts of the vibrations at Γ with pressure", "method": {"name": "harmonic modes at Γ, from force constants by perturbation theory in r²SCAN, in cells with 2% less and more volume, with the shape and atoms relaxed", "program": "The DFT code, with our own scripts for the modes and their slopes", "known_error": "In our tests on 14 insulators without moments, half of 62 measured slopes, all under 10 cm⁻¹ per GPa, were met within 0.4, and nine in ten within 1.1."}, "notes": ["A Grüneisen parameter is −d ln ν/d ln V, and a slope is that times the frequency over the bulk modulus, both at zero pressure and 0 K.", "In our tests, two codes' Grüneisen parameters differed by up to 0.15 for lines above 170 cm⁻¹, and mostly by up to 0.4 for those from 90 to 150, and none under 90 was compared. For a line near 90 cm⁻¹ that pressure softens fast, they were −5.9 and −4.4.", "Polar modes are taken at their transverse frequencies.", "The remaining notes are on the crystal's structure and ground state.", "The gap in r²SCAN is typically 20 to 30% too narrow, by our tests."], "caution": "The crystal's structure or ground state is in some doubt; see the notes after the results.", "values": {"highest_mode_slope_cm-1_per_GPa": 3.8, "highest_mode_gruneisen_parameter": 0.85, "least_gruneisen_parameter_of_modes_from_50_cm-1": -0.2, "modes": [{"frequency_cm-1": 84, "symmetry": "A2", "allowed_in": "Raman", "gruneisen_parameter": -0.2, "slope_cm-1_per_GPa": -0.1, "kinetic_energy_and_motion": "Y 66%, O 19%, Sc 15%"}, {"frequency_cm-1": 112, "symmetry": "A1", "allowed_in": "Raman and infrared", "gruneisen_parameter": 4.2, "slope_cm-1_per_GPa": 3.2, "kinetic_energy_and_motion": "Y 46%, Sc 28%, O 25%"}, {"frequency_cm-1": 120, "symmetry": "B1", "allowed_in": "Raman and infrared", "gruneisen_parameter": 0.7, "slope_cm-1_per_GPa": 0.6, "kinetic_energy_and_motion": "Y 87%"}, {"frequency_cm-1": 129, "symmetry": "A2", "allowed_in": "Raman", "gruneisen_parameter": 1.6, "slope_cm-1_per_GPa": 1.4, "kinetic_energy_and_motion": "Y 85%"}, {"frequency_cm-1": 132, "symmetry": "B2", "allowed_in": "Raman and infrared", "gruneisen_parameter": 1.2, "slope_cm-1_per_GPa": 1.1, "kinetic_energy_and_motion": "Y 80%"}, {"frequency_cm-1": 136, "symmetry": "A1", "allowed_in": "Raman and infrared", "gruneisen_parameter": 2.9, "slope_cm-1_per_GPa": 2.7, "kinetic_energy_and_motion": "Y 72%, O 24%"}, {"frequency_cm-1": 155, "symmetry": "B1", "allowed_in": "Raman and infrared", "gruneisen_parameter": 1.6, "slope_cm-1_per_GPa": 1.7, "kinetic_energy_and_motion": "Y 76%"}, {"frequency_cm-1": 161, "symmetry": "B2", "allowed_in": "Raman and infrared", "gruneisen_parameter": 2.3, "slope_cm-1_per_GPa": 2.5, "kinetic_energy_and_motion": "Y 83%"}, {"frequency_cm-1": 165, "symmetry": "A1", "allowed_in": "Raman and infrared", "gruneisen_parameter": 1.2, "slope_cm-1_per_GPa": 1.3, "kinetic_energy_and_motion": "Y 96%"}, {"frequency_cm-1": 171, "symmetry": "A2", "allowed_in": "Raman", "gruneisen_parameter": 0.6, "slope_cm-1_per_GPa": 0.7, "kinetic_energy_and_motion": "Y 77%"}, {"frequency_cm-1": 190, "symmetry": "A2", "allowed_in": "Raman", "gruneisen_parameter": 2.07, "slope_cm-1_per_GPa": 2.7, "kinetic_energy_and_motion": "Y 79%"}, {"frequency_cm-1": 200, "symmetry": "A1", "allowed_in": "Raman and infrared", "gruneisen_parameter": 2.49, "slope_cm-1_per_GPa": 3.4, "kinetic_energy_and_motion": "O 46%, Y 35%, Sc 19%"}, {"frequency_cm-1": 202, "symmetry": "B2", "allowed_in": "Raman and infrared", "gruneisen_parameter": 1.36, "slope_cm-1_per_GPa": 1.9, "kinetic_energy_and_motion": "Y 69%, Sc 18%"}, {"frequency_cm-1": 204, "symmetry": "B1", "allowed_in": "Raman and infrared", "gruneisen_parameter": 2.67, "slope_cm-1_per_GPa": 3.7, "kinetic_energy_and_motion": "O 49%, Y 48%"}, {"frequency_cm-1": 221, "symmetry": "A2", "allowed_in": "Raman", "gruneisen_parameter": 1.24, "slope_cm-1_per_GPa": 1.9, "kinetic_energy_and_motion": "O 53%, Y 24%, Sc 23%"}, {"frequency_cm-1": 227, "symmetry": "B2", "allowed_in": "Raman and infrared", "gruneisen_parameter": 1.27, "slope_cm-1_per_GPa": 2.0, "kinetic_energy_and_motion": "Y 70%, Sc 26%"}, {"frequency_cm-1": 236, "symmetry": "B2", "allowed_in": "Raman and infrared", "gruneisen_parameter": 2.12, "slope_cm-1_per_GPa": 3.4, "kinetic_energy_and_motion": "Y 52%, O 28%, Sc 20%"}, {"frequency_cm-1": 242, "symmetry": "A1", "allowed_in": "Raman and infrared", "gruneisen_parameter": 2.13, "slope_cm-1_per_GPa": 3.5, "kinetic_energy_and_motion": "O 61%, Y 38%"}, {"frequency_cm-1": 245, "symmetry": "A2", "allowed_in": "Raman", "gruneisen_parameter": 1.87, "slope_cm-1_per_GPa": 3.1, "kinetic_energy_and_motion": "O 66%, Y 25%"}, {"frequency_cm-1": 245, "symmetry": "B1", "allowed_in": "Raman and infrared", "gruneisen_parameter": 1.21, "slope_cm-1_per_GPa": 2.0, "kinetic_energy_and_motion": "O 39%, Sc 34%, Y 27%"}, {"frequency_cm-1": 273, "symmetry": "B1", "allowed_in": "Raman and infrared", "gruneisen_parameter": 1.37, "slope_cm-1_per_GPa": 2.5, "kinetic_energy_and_motion": "O 61%, Y 39%"}, {"frequency_cm-1": 277, "symmetry": "A1", "allowed_in": "Raman and infrared", "gruneisen_parameter": 1.26, "slope_cm-1_per_GPa": 2.4, "kinetic_energy_and_motion": "Y 75%"}, {"frequency_cm-1": 280, "symmetry": "A2", "allowed_in": "Raman", "gruneisen_parameter": 1.7, "slope_cm-1_per_GPa": 3.2, "kinetic_energy_and_motion": "O 70%, Y 29%"}, {"frequency_cm-1": 286, "symmetry": "B2", "allowed_in": "Raman and infrared", "gruneisen_parameter": 1.63, "slope_cm-1_per_GPa": 3.2, "kinetic_energy_and_motion": "O 69%, Y 20%"}, {"frequency_cm-1": 296, "symmetry": "A1", "allowed_in": "Raman and infrared", "gruneisen_parameter": 1.92, "slope_cm-1_per_GPa": 3.9, "kinetic_energy_and_motion": "O 77%, Y 16%"}, {"frequency_cm-1": 304, "symmetry": "B1", "allowed_in": "Raman and infrared", "gruneisen_parameter": 1.86, "slope_cm-1_per_GPa": 3.8, "kinetic_energy_and_motion": "O 90%"}, {"frequency_cm-1": 309, "symmetry": "B1", "allowed_in": "Raman and infrared", "gruneisen_parameter": 1.39, "slope_cm-1_per_GPa": 2.9, "kinetic_energy_and_motion": "O 67%, Y 28%"}, {"frequency_cm-1": 316, "symmetry": "A1", "allowed_in": "Raman and infrared", "gruneisen_parameter": 1.71, "slope_cm-1_per_GPa": 3.7, "kinetic_energy_and_motion": "O 86%; stretches Sc–O"}, {"frequency_cm-1": 325, "symmetry": "A1", "allowed_in": "Raman and infrared", "gruneisen_parameter": 1.35, "slope_cm-1_per_GPa": 3.0, "kinetic_energy_and_motion": "O 48%, Sc 31%, Y 21%"}, {"frequency_cm-1": 328, "symmetry": "A2", "allowed_in": "Raman", "gruneisen_parameter": 1.63, "slope_cm-1_per_GPa": 3.6, "kinetic_energy_and_motion": "O 92%"}, {"frequency_cm-1": 336, "symmetry": "B2", "allowed_in": "Raman and infrared", "gruneisen_parameter": 1.41, "slope_cm-1_per_GPa": 3.2, "kinetic_energy_and_motion": "O 76%"}, {"frequency_cm-1": 350, "symmetry": "B2", "allowed_in": "Raman and infrared", "gruneisen_parameter": 1.21, "slope_cm-1_per_GPa": 2.9, "kinetic_energy_and_motion": "O 56%, Y 27%, Sc 17%"}, {"frequency_cm-1": 353, "symmetry": "A1", "allowed_in": "Raman and infrared", "gruneisen_parameter": 1.5, "slope_cm-1_per_GPa": 3.6, "kinetic_energy_and_motion": "O 61%, Sc 23%, Y 16%"}, {"frequency_cm-1": 359, "symmetry": "B1", "allowed_in": "Raman and infrared", "gruneisen_parameter": 1.15, "slope_cm-1_per_GPa": 2.8, "kinetic_energy_and_motion": "O 92%"}, {"frequency_cm-1": 375, "symmetry": "A2", "allowed_in": "Raman", "gruneisen_parameter": 1.62, "slope_cm-1_per_GPa": 4.1, "kinetic_energy_and_motion": "O 97%"}, {"frequency_cm-1": 377, "symmetry": "B1", "allowed_in": "Raman and infrared", "gruneisen_parameter": 1.84, "slope_cm-1_per_GPa": 4.7, "kinetic_energy_and_motion": "O 93%"}, {"frequency_cm-1": 383, "symmetry": "A2", "allowed_in": "Raman", "gruneisen_parameter": 1.22, "slope_cm-1_per_GPa": 3.2, "kinetic_energy_and_motion": "O 91%"}, {"frequency_cm-1": 406, "symmetry": "B1", "allowed_in": "Raman and infrared", "gruneisen_parameter": 1.53, "slope_cm-1_per_GPa": 4.2, "kinetic_energy_and_motion": "O 95%"}, {"frequency_cm-1": 419, "symmetry": "A1", "allowed_in": "Raman and infrared", "gruneisen_parameter": 1.44, "slope_cm-1_per_GPa": 4.1, "kinetic_energy_and_motion": "O 90%"}, {"frequency_cm-1": 421, "symmetry": "B2", "allowed_in": "Raman and infrared", "gruneisen_parameter": 1.59, "slope_cm-1_per_GPa": 4.6, "kinetic_energy_and_motion": "O 80%"}, {"frequency_cm-1": 422, "symmetry": "A2", "allowed_in": "Raman", "gruneisen_parameter": 1.35, "slope_cm-1_per_GPa": 3.9, "kinetic_energy_and_motion": "O 94%"}, {"frequency_cm-1": 422, "symmetry": "A1", "allowed_in": "Raman and infrared", "gruneisen_parameter": 1.4, "slope_cm-1_per_GPa": 4.0, "kinetic_energy_and_motion": "O 90%"}, {"frequency_cm-1": 432, "symmetry": "B2", "allowed_in": "Raman and infrared", "gruneisen_parameter": 1.5, "slope_cm-1_per_GPa": 4.4, "kinetic_energy_and_motion": "O 85%"}, {"frequency_cm-1": 443, "symmetry": "A1", "allowed_in": "Raman and infrared", "gruneisen_parameter": 1.12, "slope_cm-1_per_GPa": 3.4, "kinetic_energy_and_motion": "O 74%, Sc 23%"}, {"frequency_cm-1": 460, "symmetry": "B2", "allowed_in": "Raman and infrared", "gruneisen_parameter": 1.1, "slope_cm-1_per_GPa": 3.5, "kinetic_energy_and_motion": "O 72%, Sc 20%; stretches Sc–O"}, {"frequency_cm-1": 472, "symmetry": "B2", "allowed_in": "Raman and infrared", "gruneisen_parameter": 1.1, "slope_cm-1_per_GPa": 3.5, "kinetic_energy_and_motion": "O 98%"}, {"frequency_cm-1": 497, "symmetry": "B1", "allowed_in": "Raman and infrared", "gruneisen_parameter": 0.77, "slope_cm-1_per_GPa": 2.6, "kinetic_energy_and_motion": "O 74%, Sc 25%; stretches Sc–O"}, {"frequency_cm-1": 510, "symmetry": "A1", "allowed_in": "Raman and infrared", "gruneisen_parameter": 1.43, "slope_cm-1_per_GPa": 5.0, "kinetic_energy_and_motion": "O 95%"}, {"frequency_cm-1": 521, "symmetry": "B2", "allowed_in": "Raman and infrared", "gruneisen_parameter": 1.38, "slope_cm-1_per_GPa": 4.9, "kinetic_energy_and_motion": "O 95%"}, {"frequency_cm-1": 531, "symmetry": "A2", "allowed_in": "Raman", "gruneisen_parameter": 1.05, "slope_cm-1_per_GPa": 3.8, "kinetic_energy_and_motion": "O 93%"}, {"frequency_cm-1": 541, "symmetry": "B2", "allowed_in": "Raman and infrared", "gruneisen_parameter": 1.31, "slope_cm-1_per_GPa": 4.8, "kinetic_energy_and_motion": "O 90%"}, {"frequency_cm-1": 564, "symmetry": "A1", "allowed_in": "Raman and infrared", "gruneisen_parameter": 1.27, "slope_cm-1_per_GPa": 4.9, "kinetic_energy_and_motion": "O 94%; stretches Sc–O"}, {"frequency_cm-1": 574, "symmetry": "B1", "allowed_in": "Raman and infrared", "gruneisen_parameter": 0.99, "slope_cm-1_per_GPa": 3.9, "kinetic_energy_and_motion": "O 95%"}, {"frequency_cm-1": 603, "symmetry": "A2", "allowed_in": "Raman", "gruneisen_parameter": 0.79, "slope_cm-1_per_GPa": 3.2, "kinetic_energy_and_motion": "O 84%; stretches Sc–O"}, {"frequency_cm-1": 605, "symmetry": "B2", "allowed_in": "Raman and infrared", "gruneisen_parameter": 1.1, "slope_cm-1_per_GPa": 4.5, "kinetic_energy_and_motion": "O 99%"}, {"frequency_cm-1": 629, "symmetry": "A1", "allowed_in": "Raman and infrared", "gruneisen_parameter": 0.93, "slope_cm-1_per_GPa": 4.0, "kinetic_energy_and_motion": "O 89%; stretches Sc–O"}, {"frequency_cm-1": 651, "symmetry": "B2", "allowed_in": "Raman and infrared", "gruneisen_parameter": 0.85, "slope_cm-1_per_GPa": 3.8, "kinetic_energy_and_motion": "O 95%; stretches Sc–O"}], "bulk_modulus_GPa": 147, "percent_change_of_axes_for_1_percent_of_volume": {"a": 0.39, "b": 0.33, "c": 0.28}}, "structure": {"cell": {"a": 8.909, "b": 10.938, "c": 5.533}, "sites": [["Y", "4a", 0, 0.1028, 0], ["Y", "8b", 0.1998, 0.3874, 0.053], ["Sc", "4a", 0, 0.3388, 0.57], ["O", "4a", 0, 0.2775, 0.2254], ["O", "4a", 0, 0.4825, 0.8346], ["O", "8b", 0.1557, 0.2477, 0.7494], ["O", "8b", 0.1608, 0.0147, 0.2743]], "relaxed_in": "r²SCAN", "starting_structure": "a calculated one from the Alexandria database"}, "ground_state": {"method": "r²SCAN", "program": "dft", "energy_above_hull_meV_per_atom": 66, "magnetic_order": "none"}, "notes_on_the_results": {"notes": ["A separate calculation of its harmonic spectrum, by frozen waves, found no imaginary mode at its own wavevectors.", "The remaining notes are on the crystal's structure and ground state.", "The crystal lies 66 meV per atom above another structure of this formula, one built by analogy with a form of Ho₃ScO₆, in space group R-3."]}, "run_times": {"this_property": ["r²SCAN relaxation in a fixed cell, 6 runs (20 atoms, 180 k-points): from 12 s (1 step) to 28 s (4 steps) on 16 vCPUs (AMD EPYC), summing to 2.3 min.", "r²SCAN DFPT Γ-point phonons with their ground state, 3 runs (20 atoms, 36 k-points): 36 to 44 s each on 16 vCPUs (AMD EPYC), summing to 2.0 min.", "Together these used 69 vCPU-minutes."]}}